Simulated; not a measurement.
{"formula": "Zr4Ga5Al", "space_group": "P4/m", "property": "relaxed structure and formation energy", "method": {"name": "r²SCAN", "program": "dft", "known_error": "On alloys and other crystals with few anions or none in our tests, it missed measured formation enthalpies by 0.05 eV per atom and volumes by 1.5% on average. Its competing phases and elements may have used any of our builds. Put on one zero, their energies agreed within 0.13 meV per atom in nine of ten, but about one magnetic run in fifty ended in another state."}, "notes": ["A learned potential took the relaxation's first steps, and DFT finished it. No distortion of lower symmetry was looked for, except any that an order of spins or orbitals brings, so the crystal may be unstable against one.", "The hull is built from a list of measured and predicted phases of these elements, in the same method. Most of those were relaxed by a learned potential and then loosely by DFT, which in a few left the potential's cell as it was.", "In our tests the cohesive energies of 22 transition metals missed by 0.4 eV per atom on average, and a compound carries its elements' errors in proportion.", "The states at the Fermi level are averaged over about 0.1 eV.", "A label such as Ga1 counts that element's sites, in the structure's order.", "The formation energy is relative to ω-Zr (lower in r²SCAN than its usual form), α-Ga and fcc Al.", "Our list of phases has no other structure of this formula, so none was compared."], "structure": {"cell": {"a": 6.64, "c": 4.174}, "sites": [["Zr", "4j", 0.1937, 0.3645, 0], ["Ga", "1a", 0, 0, 0], ["Ga", "4k", 0.1062, 0.6749, 0.5], ["Al", "1d", 0.5, 0.5, 0.5]], "relaxed_in": "r²SCAN", "before_relaxation": {"source": "a calculated one from the Open Quantum Materials Database", "space_group": "P4/m", "cell": {"a": 6.66, "c": 4.182}, "sites": [["Zr", "4j", 0.1944, 0.3667, 0], ["Ga", "1a", 0, 0, 0], ["Ga", "4k", 0.1052, 0.6786, 0.5], ["Al", "1d", 0.5, 0.5, 0.5]]}}, "values": {"formation_energy_eV_per_atom": -0.593, "energy_above_hull_meV_per_atom": 91, "cohesive_energy_eV_per_atom": 4.65, "band_gap_eV": 0.0, "states_at_fermi_level_per_eV_per_atom": 0.49, "unenhanced_sommerfeld_coefficient_mJ_per_K2_per_mol_of_atoms": 1.17, "density_g_per_cm3": 6.68, "volume_Å3_per_atom": 18.4, "magnetic_order": "none", "dimensions_of_bonding": 3, "is_polar": false, "nearest_neighbours_Å": {"Ga–Ga": 2.72, "Zr–Ga": 2.74, "Ga–Al": 2.86}, "neighbours": {"Zr": "7 Ga at 2.74 to 2.99 Å, 2 Al at 3.05 Å and 3 Zr (1 at 3.14 and 2 at 3.15 Å) [cuboctahedron]", "Ga1": "4 Zr at 2.74 Å and 8 Ga at 3.08 Å [cuboctahedron]", "Ga2": "5 Ga (1 at 2.72, 2 at 3.08 and 2 at 3.21 Å), 6 Zr (2 at 2.84, 2 at 2.90 and 2 at 2.99 Å) and 1 Al at 2.86 Å [cuboctahedron]", "Al": "4 Ga at 2.86 Å and 8 Zr at 3.05 Å [cuboctahedron]"}, "lowest_mixture_of_other_formulas": [{"formula": "Zr2Ga3", "space_group": "Fdd2", "share_of_atoms": 0.5, "formation_energy_eV_per_atom": -0.686, "structure_is_from": "the Materials Project"}, {"formula": "Zr2Ga2Al", "space_group": "Fdd2", "share_of_atoms": 0.5, "formation_energy_eV_per_atom": -0.681, "structure_is_by_analogy": true}], "energy_above_that_mixture_meV_per_atom": 91}, "notes_on_the_results": {"notes": ["No lower state came from starting with parallel or opposed spins."]}, "run_times": {"relaxation_and_ground_state": ["The learned potential PET-MAD, first guess at the structure, which DFT may not use (10 atoms): 15 s on 4 vCPUs (AMD EPYC).", "r²SCAN single point, 7 runs (10 atoms): from 6 s (192 k-points, light settings) to 32 s (504 k-points) on 4 vCPUs, summing to 1.9 min.", "r²SCAN single point, 5 runs (spin-polarised, light settings): from 7 s (20 atoms, 96 k-points) to 12 s (10 atoms, 180 k-points) on 16 vCPUs, summing to 44 s.", "r²SCAN relaxation (10 atoms, 192 k-points, 5 steps): 9 s on 16 vCPUs (AMD EPYC).", "r²SCAN single point with band energies (10 atoms, 250 k-points, bands at 176 k-points): 10 s on 16 vCPUs (AMD EPYC).", "Together these used 25 vCPU-minutes."]}}